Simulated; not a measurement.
{"formula": "Ba8Au3Zn", "space_group": "R-3m", "property": "electric field gradients and quadrupole couplings", "method": {"name": "r²SCAN+rVV10", "program": "dft", "known_error": "These runs use the DFT code's usual PAW data, as the ground state did."}, "notes": ["The gradients are for atoms at rest. Vzz is the tensor's principal value of largest size. A coupling is the size of eQVzz/h, for the isotope's tabulated quadrupole moment Q (Stone, IAEA, INDC(NDS)-0833, 2021). A site's number counts its element's sites in the structure's order.", "Spin–orbit coupling is left out, which can move the gradients at and beside Au. In our tests it moved some heavy elements' by next to nothing, and Bi's in Bi₂Se₃ by over half.", "The gradients are those of the magnetic state, whose order, uneven filling of the orbitals or slight distortion can give a site a gradient or an asymmetry that the structure's symmetry forbids. Where it makes a site's atoms differ, the largest is given. An NQR line leaves out the hyperfine field of that order, which would split it.", "The remaining notes are on the crystal's structure and ground state.", "r²SCAN+rVV10 can give a metal moments that are too large, or that the real one lacks, and can choose the wrong order."], "caution": "Some of these results are doubtful; see the notes after them.", "values": {"sites": {"Ba1": {"Vzz_1e21_V_per_m2": 1.89, "asymmetry": 0.0, "isotope": "137Ba", "quadrupole_coupling_size_MHz": 10.8, "highest_NQR_line_MHz": 5.39}, "Ba2": {"Vzz_1e21_V_per_m2": 2.62, "asymmetry": 0.05, "isotope": "137Ba", "quadrupole_coupling_size_MHz": 15.0, "highest_NQR_line_MHz": 7.48}, "Au": {"Vzz_1e21_V_per_m2": -4.22, "asymmetry": 0.39, "Vzz_axis": "towards a neighbouring Ba", "isotope": "197Au", "quadrupole_coupling_size_MHz": 55.8, "highest_NQR_line_MHz": 28.6}, "Zn": {"Vzz_1e21_V_per_m2": 0.09, "asymmetry": 0.0, "isotope": "67Zn", "quadrupole_coupling_size_MHz": 0.278, "highest_NQR_line_MHz": 0.083}}}, "structure": {"cell": {"a": 9.527, "c": 22.106}, "sites": [["Ba", "6c", 0, 0, 0.2481], ["Ba", "18h", 0.1629, 0.8371, 0.0864], ["Au", "9d", 0.5, 0, 0.5], ["Zn", "3b", 0, 0, 0.5]], "relaxed_in": "r²SCAN+rVV10", "starting_structure": "a calculated one from the Alexandria database"}, "ground_state": {"method": "r²SCAN+rVV10", "program": "dft", "energy_above_hull_meV_per_atom": 55, "magnetic_order": "ferromagnetic", "kind_of_order_is_decided_in_this_method": false}, "notes_on_the_results": {"notes": ["The gradient at Au is less sure than the known error says. Those of linear gold(I) were 11 to 38% too small, and those of square-planar gold(III) up to 1.9 mm/s off, most of all where the measured one is near zero.", "At Ba1, Ba2 and Zn, a coarser mesh of k-points may change the gradient by up to a quarter, or by 0.04 × 10²¹ V/m² where it is small.", "The remaining notes are on the crystal's structure and ground state.", "The magnetic order is undecided, since no order with opposed spins was tried.", "Spin–orbit coupling takes the ground state's density of states at the Fermi level from 0.96 to 1.20 per eV per atom. So large a change may come from a sharp peak, and is then unreliable."]}, "run_times": {"this_property": ["r²SCAN+rVV10 single point with electric field gradients (12 atoms, 7×7×7 k-mesh, spin-polarised): 3.9 min on 16 vCPUs (Intel Xeon).", "r²SCAN+rVV10 single point with electric field gradients on a coarser k-mesh as a check (12 atoms, 196 k-points, spin-polarised): 2.9 min on 4 vCPUs (Intel Xeon).", "Together these used 73 vCPU-minutes."]}}